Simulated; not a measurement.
{"formula": "BaAgB3S6", "space_group": "Cc", "property": "Pockels effect", "method": {"name": "r²SCAN perturbation theory for χ⁽²⁾, the Raman tensors, the Born charges and the vibrations at Γ, in a clamped cell at 0 K and at low optical frequency", "program": "The DFT code, with our own scripts for combining those by Veithen, Gonze and Ghosez's formula", "known_error": "In our tests on ten bulk crystals with gaps over 1.5 eV in r²SCAN, a main entry was typically 16% from the measured one and 0.6 to 1.3 times it, but three or four times off against films of AlN and GaN, and other entries were rougher."}, "notes": ["r is in Voigt's notation, with x along a, y along b and z normal to both. Symmetry gives the entries that aren't listed, and all change sign in the inverted crystal.", "Each largest value is over all polarisations of the light and directions of the field. The field's sense, which isn't given, is the one that makes r positive, and its parts' signs follow that.", "A field E changes the refractive index n by −n³rE/2.", "The electrons' and the ions' parts are given for the six largest entries only.", "The remaining notes are on the crystal's structure and ground state.", "r²SCAN puts Cu's and Ag's filled d levels too high, so such a compound's gap is typically 0.6 to 1.1 eV too narrow, and can close."], "structure": {"cell": {"a": 15.335, "b": 8.971, "c": 8.278, "beta": 118.25}, "sites": [["Ag", "4a", 0, 0.1153, 0], ["Ba", "4a", 0.1608, 0.372, 0.4633], ["B", "4a", 0.2026, 0.0449, 0.8953], ["B", "4a", 0.3294, 0.3174, 0.9184], ["B", "4a", 0.4194, 0.0085, 0.9891], ["S", "4a", 0.0244, 0.3953, 0.0317], ["S", "4a", 0.089, 0.0365, 0.3587], ["S", "4a", 0.2093, 0.2479, 0.8814], ["S", "4a", 0.3029, 0.0832, 0.4341], ["S", "4a", 0.3263, 0.4912, 0.3588], ["S", "4a", 0.4422, 0.2083, 0.9982]], "relaxed_in": "r²SCAN", "starting_structure": "a guess, made by putting other elements into another crystal's structure, and relaxing or resizing it with learned potentials"}, "values": {"largest_r_pm_per_V": 3.72, "largest_n3r_pm_per_V": 30.1, "largest_n3r_over_the_permittivity_along_the_field_pm_per_V": 4.48, "of_the_largest_r": {"light_polarised": "at θ = 1° from z and φ = 0° from x", "field": "at θ = 2° from z and φ = 180° from x", "electrons_part_pm_per_V": 0.59, "ions_part_pm_per_V": 3.13, "clamped_permittivity_along_the_field": 5.82, "vibrations_that_give_most": [{"frequency_cm-1": 104, "part_pm_per_V": 1.3, "kinetic_energy": "63% on S, 18% on Ba and 12% on Ag"}, {"frequency_cm-1": 33, "part_pm_per_V": 0.89, "kinetic_energy": "64% on Ag, 19% on Ba and 16% on S"}, {"frequency_cm-1": 135, "part_pm_per_V": 0.64, "kinetic_energy": "83% on S"}]}, "of_the_largest_n3r": {"light_polarised": "at θ = 72° from z and φ = 0° from x", "field": "at θ = 88° from z and φ = 0° from x", "refractive_index": 2.273, "r_pm_per_V": 2.56, "electrons_part_pm_per_V": 2.33, "ions_part_pm_per_V": 0.24, "vibrations_that_give_most": [{"frequency_cm-1": 97, "part_pm_per_V": -0.6, "kinetic_energy": "42% on S, 34% on Ba and 17% on Ag"}]}, "of_the_largest_n3r_over_the_permittivity": {"light_polarised": "at θ = 21° from z and φ = 0° from x", "field": "at θ = 17° from z and φ = 180° from x", "refractive_index": 1.964, "r_pm_per_V": 3.35, "electrons_part_pm_per_V": 0.37, "ions_part_pm_per_V": 2.97, "clamped_permittivity_along_the_field": 5.65, "vibrations_that_give_most": [{"frequency_cm-1": 104, "part_pm_per_V": 1.75, "kinetic_energy": "63% on S, 18% on Ba and 12% on Ag"}, {"frequency_cm-1": 135, "part_pm_per_V": 0.98, "kinetic_energy": "83% on S"}]}, "r_pm_per_V": {"r33": -3.72, "r11": 2.23, "r62": -1.35, "r21": -1.11, "r51": 0.91, "r23": 0.69, "r42": 0.66, "r13": 0.48, "r31": 0.09, "r53": -0.03}, "electrons_parts_pm_per_V": {"r33": -0.59, "r11": 2.38, "r62": -1.17, "r21": -1.13, "r51": 0.13, "r23": 0.23}, "ions_parts_pm_per_V": {"r33": -3.14, "r11": -0.15, "r62": -0.18, "r21": 0.01, "r51": 0.79, "r23": 0.46}, "refractive_indices_for_light_polarised": {"at θ = 15° from z and φ = 180° from x": 1.844, "along b": 2.255, "at θ = 75° from z and φ = 0° from x": 2.274}}, "ground_state": {"method": "r²SCAN", "program": "dft", "energy_above_hull_meV_per_atom": 0, "magnetic_order": "none"}, "notes_on_the_results": {"notes": ["The electrons' response keeps r²SCAN's own gap, which is about 2.6 eV on its k-mesh, though a mesh can miss the band edges. The cell is clamped, as above its acoustic resonances, so the part that a piezoelectric strain adds is left out.", "An assumed error of 0.06 eV/Å² in the force constants could change the largest r by about 0.39 pm/V.", "An assumed error of 0.06 eV/Å² in the force constants could change the r in the largest n³r over the permittivity by about 0.36 pm/V."]}, "run_times": {"this_property": ["r²SCAN DFPT Raman tensors and χ⁽²⁾ with their ground state (22 atoms, 3×3×3 k-mesh, further k-points of its own for the field's response): 3.0 min on 16 vCPUs (AMD EPYC).", "r²SCAN DFPT Γ-point phonons, permittivity and Born charges with their ground state (22 atoms, 30 k-points, further k-points of its own for the field's response): 63 s on 16 vCPUs (AMD EPYC).", "Together these used 64 vCPU-minutes."]}}